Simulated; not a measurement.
{"formula": "Sc6GeAs2Se3", "space_group": "C2/m", "property": "optical response and colour of a metal", "method": {"name": "r²SCAN", "program": "dft", "known_error": "In our tests on 21 metals, its reflectance near 633 nm missed the measured one by 4 percentage points in the median, but by 19 to 28 in copper, TiN and AuAl₂, and in an earlier test by 38 in VN."}, "notes": ["The spectrum is that of independent particles, without local fields or spin–orbit coupling. The free electrons' damping isn't calculated, but taken as 0.1 eV. The transitions between bands are smeared by 0.1 eV, and their lifetimes, which would smooth peaks and dips, are left out.", "A reflectance is a flat surface's at normal incidence, and the colour is that of its mirror reflection in daylight. They and ε are means over polarisations. The film is free-standing and has that mean ε, and the sunlight is AM1.5G. The sphere is far smaller than the wavelength, and a value for a range is a mean over photon energy.", "The lowest plasmon is taken as the first energy at which ε₁ rises through zero with an ε₂ under 2, or under 5 if that zero is sharp. The strongest peak of energy loss can lie far higher. Over 8 eV ε₁ often grazes zero, so the plasmon can be many eV wide, and another zero could have counted. Its energy hasn't been tested against measurement."], "values": {"unscreened_plasma_energy_of_free_electrons_eV": 4.04, "least_unscreened_plasma_energy_over_polarisations_eV": 3.83, "polarisation_of_plasmon_and_onset": "none, as they are those of the mean ε", "lowest_plasmon_eV": 17.82, "interband_onset_eV": null, "reflectance_percent": {"450 nm": 34, "550 nm": 36, "633 nm": 36, "650 nm": 36}, "permittivity_at_633_nm": {"ε1": 6.9, "ε2": 10}, "interband_ε2": {"0.5 eV": 1.4, "0.75 eV": 1.0, "1 eV": 2.9, "1.25 eV": 5.2, "1.5 eV": 6.7, "2 eV": 9.8, "3 eV": 8.9, "5 eV": 8.9}, "colour_CIELAB": {"L*": 66, "a*": 0, "b*": 2, "C*": 2}, "sunlight_absorbed_by_an_opaque_piece_percent": 61, "daylight_through_a_10_nm_film_percent": 41, "width_of_hyperbolic_range_eV": 0.0, "absorption_of_a_small_sphere_in_water_um2_per_um3": {"400 to 700 nm": 14, "700 to 1350 nm": 10}, "mean_interband_ε2_from_800_to_2500_nm": 3.4}, "structure": {"cell": {"a": 16.931, "b": 3.868, "c": 7.774, "beta": 103.67}, "sites": [["Sc", "4i", 0.162, 0, 0.0885], ["Sc", "4i", 0.1696, 0, 0.5758], ["Sc", "4i", 0.4979, 0, 0.7597], ["Ge", "2a", 0, 0, 0], ["As", "4i", 0.3332, 0, 0.6663], ["Se", "2c", 0, 0, 0.5], ["Se", "4i", 0.3323, 0, 0.1674]], "relaxed_in": "r²SCAN", "starting_structure": "a calculated one from the Alexandria database"}, "ground_state": {"method": "r²SCAN", "program": "dft", "energy_above_hull_meV_per_atom": 2, "magnetic_order": "none"}, "notes_on_the_results": {"notes": ["The free electrons' plasma energy is 4.04 eV (4.2 along b, 4.1 at 48° from c and 3.8 at 34° from a). The mean ε₁ first rises through zero at 1.05 eV, but with an ε₂ of 4.7 that is too damped to count as a plasmon. With such a loss a zero counts only if its width is under a fifth of its energy, and this one's width is 0.30 eV, which depends on the assumed damping. The lowest zero that is sharp, or has little loss, is the plasmon at 17.82 eV.", "Up to 8 eV, the mean ε₂ of the transitions between bands has local peaks of 9.8 at 2.0 eV and 8.8 at 5.0 eV. It is already over 1 at 0.3 eV, the lowest energy that is looked at, so no onset is given. A clear window, in which it stays under 1 just above the plasmon, is looked for only where the plasmon lies under 5 eV.", "At 633 nm, depending on the polarisation, the reflectance runs from 35 to 38%, a contrast of 3 points.", "Between 0.5 and 5 eV, a small sphere of it in water absorbs with its most prominent peak at 0.96 eV, where its cross-section for each volume is 21 μm² per μm³ and ε is −4.1 + 3.5i for the polarisation that absorbs most. By 5 eV that cross-section has risen further, to 43. The sphere's plasmon needs ε₁ near −3.5 and a small ε₂.", "From 5.45 eV to 7.01 eV, ε₁ is negative for one polarisation and positive for another, and that is the widest of several such stretches. But to count as hyperbolic it has to be larger in size than ε₂ in both, and no such range is 0.05 eV wide. Within that stretch it comes nearest at 5.78 eV, where ε is −1.0 + 8.1i along b and 0.89 + 7.0i at 33° from c."]}, "run_times": {"this_property": ["r²SCAN single point with independent-particle optics (12 atoms, 288 k-points, 144-point k-mesh for the optics, 182 bands, k·p interpolation between the k-points): 91 s on 16 vCPUs (AMD EPYC)."]}}